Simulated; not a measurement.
{"formula": "YAs", "space_group": "Fm-3m", "property": "Bader charges", "method": {"name": "r²SCAN, with Bader's analysis of the density", "program": "our DFT code", "known_error": "In our tests on over 100 crystals, our DFT code's and VASP's mean charges of an element differed by 0.01 e in the median, and by about 0.3 e at most, in perchlorates, where our DFT code's match a calculation with all the electrons."}, "notes": ["A Bader charge is not an oxidation state: in a salt it's usually smaller, and in an alloy it also counts how the atoms share the space.", "Our own script averages the atoms' charges, and gives any maximum of the density on a bond between two like atoms of a non-metal or metalloid to those atoms.", "Electrons between the atoms, as in an electride, count as an atom's unless the density has a maximum there."], "structure": {"cell": {"a": 5.825}, "sites": [["Y", "4a", 0, 0, 0], ["As", "4b", 0.5, 0.5, 0.5]], "relaxed_in": "r²SCAN", "starting_structure": "a measured one from the Crystallography Open Database"}, "values": {"mean_charges_e": {"Y": 1.83, "As": -1.83}, "mean_basin_volumes_Å3": {"Y": 15.6, "As": 33.8}}, "ground_state": {"method": "r²SCAN", "program": "our DFT code", "energy_above_hull_meV_per_atom": 0, "magnetic_order": "none"}, "run_times": {"this_property": ["Our DFT code, r²SCAN single point with Bader charges (2 atoms, 16×16×16 k-mesh): 5 s on 4 vCPUs (Intel Xeon)."]}}